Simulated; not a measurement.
{"series": "A metal's adatom takes a ligand from the terrace and desorbs (the metal and its face: Ru on Ru(0001); the element that it takes: F; the atoms of that element that it already has: 3; its other ligands, which are O atoms: 0)", "what_changes": "the atoms of that element on the cell's terrace", "about": "These values are gathered from the members' own records, and the series may have further members that aren't given here. A pair of members is compared in the methods that have both. The methods disagree on it if two put it in opposite orders, each by more than any stated margin, and it's otherwise too close to tell if one is within that margin. Signs are counted likewise. A percentage is null where the mean size is within the margin. Agreement between methods doesn't show that they're right.", "quantities": [{"quantity": "the barrier to the ligand's uptake, from the lowest earlier minimum, in eV", "methods_and_checks": ["Plane-wave PAW DFT on slabs in the DFT code, with no zero-point terms. A learned potential proposed the structures, r²SCAN+rVV10 converged them, and any other method is a single point on those. This sort of step hasn't been checked against measurements. In a related check of 14 measured bonds of H, O, Cl and I atoms to metals, r²SCAN+rVV10 overbound by a mean 12% (28% in the four with a halogen), where RPBE erred by 5%. RPBE has no dispersion term, so can put a state that dispersion binds, as it does a large adsorbed molecule, far too high. The methods' agreement is therefore also counted without it. Each member's path starts from just one arrangement. So a difference of several tenths of an eV, or as much as a barrier itself, may only reflect the side from which the ligand comes, or a missed path."], "members": [{"member": "1", "note": "Its own record lists a doubt. The barrier counts from before a move of 4.7 Å to the path's start, whose own saddle wasn't located. Its path ends 0.19 eV above the lowest adsorbed product found. ", "r²SCAN+rVV10": 0.69, "rev-vdW-DF2": 0.69, "RPBE": 0.65}, {"member": "4", "note": "Its own record lists a doubt. The barrier counts from before a move of 2.4 Å to the path's start, whose own saddle wasn't located. Its path ends 0.32 eV above the lowest adsorbed product found. ", "r²SCAN+rVV10": 0.63, "RPBE": 0.61}, {"member": "9", "note": "Its own record lists a doubt. Its path ends 0.44 eV above the lowest adsorbed product found.", "r²SCAN+rVV10": 0.24, "rev-vdW-DF2": 0.46, "RPBE": 0.27}]}, {"quantity": "the reaction energy of the ligand's uptake, to the lowest adsorbed product found, in eV", "methods_and_checks": ["Plane-wave PAW DFT on slabs in the DFT code, with no zero-point terms. A learned potential proposed the structures, r²SCAN+rVV10 converged them, and any other method is a single point on those. This sort of step hasn't been checked against measurements. In a related check of 14 measured bonds of H, O, Cl and I atoms to metals, r²SCAN+rVV10 overbound by a mean 12% (28% in the four with a halogen), where RPBE erred by 5%. RPBE has no dispersion term, so can put a state that dispersion binds, as it does a large adsorbed molecule, far too high. The methods' agreement is therefore also counted without it."], "members": [{"member": "1", "note": "Its own record lists a doubt. r²SCAN+rVV10 chose that product, and in RPBE the path's end is lower.", "r²SCAN+rVV10": 0.37, "rev-vdW-DF2": 0.52}, {"member": "4", "note": "Its own record lists a doubt.", "r²SCAN+rVV10": 0.16, "rev-vdW-DF2": 0.34, "RPBE": 0.46}, {"member": "9", "note": "Its own record lists a doubt.", "r²SCAN+rVV10": -0.44, "rev-vdW-DF2": -0.1, "RPBE": -0.21}]}, {"quantity": "the desorption energy of the lowest adsorbed product found, in eV", "methods_and_checks": ["Plane-wave PAW DFT on slabs in the DFT code, with no zero-point terms. A learned potential proposed the structures, r²SCAN+rVV10 converged them, and any other method is a single point on those. This sort of step hasn't been checked against measurements. In a related check of 14 measured bonds of H, O, Cl and I atoms to metals, r²SCAN+rVV10 overbound by a mean 12% (28% in the four with a halogen), where RPBE erred by 5%. RPBE has no dispersion term, so can put a state that dispersion binds, as it does a large adsorbed molecule, far too high. The methods' agreement is therefore also counted without it."], "members": [{"member": "1", "note": "Its own record lists a doubt. r²SCAN+rVV10 chose that product, and in RPBE the path's end is lower.", "r²SCAN+rVV10": 4.24, "rev-vdW-DF2": 4.02, "RPBE": 2.33}, {"member": "4", "note": "Its own record lists a doubt.", "r²SCAN+rVV10": 4.3, "rev-vdW-DF2": 4.06, "RPBE": 2.32}, {"member": "9", "note": "Its own record lists a doubt.", "r²SCAN+rVV10": 3.48, "rev-vdW-DF2": 3.06, "RPBE": 1.25}], "agreement": {"margin": 0.03, "all methods but RPBE": {"on_each_member's_sign": {"agree": 3, "disagree": 0}, "on_each_pair's_order": {"agree": 3, "disagree": 0}}, "all methods": {"on_each_member's_sign": {"agree": 3, "disagree": 0}, "on_each_pair's_order": {"agree": 2, "disagree": 0, "too_close_to_tell": 1}}, "rev-vdW-DF2 against r²SCAN+rVV10": {"on_each_member's_sign": {"agree": 3, "disagree": 0}, "on_each_pair's_order": {"agree": 3, "disagree": 0}, "mean_difference": -0.293, "mean_absolute_difference_as_percent_of_the_mean_size": 7.3, "mean_absolute_difference_in_changes_between_members_as_percent_of_their_mean_size": 24.4}, "RPBE against r²SCAN+rVV10": {"on_each_member's_sign": {"agree": 3, "disagree": 0}, "on_each_pair's_order": {"agree": 2, "disagree": 0, "too_close_to_tell": 1}, "mean_difference": -2.04, "mean_absolute_difference_as_percent_of_the_mean_size": 50.9, "mean_absolute_difference_in_changes_between_members_as_percent_of_their_mean_size": 39.0}}}, {"quantity": "the reaction energy, to the product in the gas, in eV", "methods_and_checks": ["Plane-wave PAW DFT on slabs in the DFT code, with no zero-point terms. A learned potential proposed the structures, r²SCAN+rVV10 converged them, and any other method is a single point on those. This sort of step hasn't been checked against measurements. In a related check of 14 measured bonds of H, O, Cl and I atoms to metals, r²SCAN+rVV10 overbound by a mean 12% (28% in the four with a halogen), where RPBE erred by 5%. RPBE has no dispersion term, so can put a state that dispersion binds, as it does a large adsorbed molecule, far too high. The methods' agreement is therefore also counted without it."], "members": [{"member": "1", "note": "Its own record lists a doubt.", "r²SCAN+rVV10": 4.61, "rev-vdW-DF2": 4.53, "RPBE": 2.97}, {"member": "4", "note": "Its own record lists a doubt.", "r²SCAN+rVV10": 4.46, "rev-vdW-DF2": 4.4, "RPBE": 2.79}, {"member": "9", "note": "Its own record lists a doubt.", "r²SCAN+rVV10": 3.04, "rev-vdW-DF2": 2.97, "RPBE": 1.04}], "agreement": {"margin": 0.03, "all methods but RPBE": {"on_each_member's_sign": {"agree": 3, "disagree": 0}, "on_each_pair's_order": {"agree": 3, "disagree": 0}}, "all methods": {"on_each_member's_sign": {"agree": 3, "disagree": 0}, "on_each_pair's_order": {"agree": 3, "disagree": 0}}, "rev-vdW-DF2 against r²SCAN+rVV10": {"on_each_member's_sign": {"agree": 3, "disagree": 0}, "on_each_pair's_order": {"agree": 3, "disagree": 0}, "mean_difference": -0.07, "mean_absolute_difference_as_percent_of_the_mean_size": 1.7, "mean_absolute_difference_in_changes_between_members_as_percent_of_their_mean_size": 1.3}, "RPBE against r²SCAN+rVV10": {"on_each_member's_sign": {"agree": 3, "disagree": 0}, "on_each_pair's_order": {"agree": 3, "disagree": 0}, "mean_difference": -1.77, "mean_absolute_difference_as_percent_of_the_mean_size": 43.8, "mean_absolute_difference_in_changes_between_members_as_percent_of_their_mean_size": 22.9}}}]}